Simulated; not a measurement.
{"formula": "Ag2VO2(PO4)", "space_group": "C2/m", "property": "relaxed structure and formation energy", "method": {"name": "r²SCAN", "program": "dft", "known_error": "On oxides and halides in our tests, it missed measured formation enthalpies by 0.07 eV per atom and volumes by 1% on average. Its competing phases and elements may have used one too. Put on one zero, their energies agreed within 0.13 meV per atom in nine of ten, but about one magnetic run in fifty ended in another state."}, "notes": ["A learned potential took the relaxation's first steps, and DFT finished it. No distortion of lower symmetry was looked for, except any that an order of spins or orbitals brings, so the crystal may be unstable against one.", "The hull is built from a list of measured and predicted phases of these elements, in the same method. Most of those were relaxed by a learned potential and then loosely by DFT, which in a few left the potential's cell as it was.", "In our tests the cohesive energies of 22 transition metals missed by 0.4 eV per atom on average, and a compound carries its elements' errors in proportion.", "A label such as O1 counts that element's sites, in the structure's order.", "The formation energy is relative to fcc Ag, bcc V, black P (measured enthalpies usually start from red P or else from white P, which lies higher) and O₂ molecules.", "Our list of phases has no other structure of this formula, so none was compared.", "r²SCAN puts Cu's and Ag's filled d levels too high, so such a compound's gap is typically 0.8 to 1.5 eV too narrow, and can close."], "values": {"formation_energy_eV_per_atom": -1.818, "energy_above_hull_meV_per_atom": 0, "cohesive_energy_eV_per_atom": 4.9, "band_gap_eV": 2.0, "gap_is_direct": false, "least_direct_gap_eV": 2.08, "density_g_per_cm3": 5.36, "volume_Å3_per_atom": 12.2, "magnetic_order": "none", "dimensions_of_bonding": 3, "is_polar": false, "nearest_neighbours_Å": {"P–O": 1.53, "V–O": 1.62, "Ag–O": 2.24}, "neighbours": {"Ag": "7 O at 2.24 to 3.04 Å and 3 Ag (1 at 3.05, 1 at 3.20 and 1 at 3.26 Å) [1 more O at 3.41 Å]", "V": "6 O (2 at 1.62 to 1.69 and 4 at 1.94 to 2.30 Å, the nearest two 104° apart) [VO₆ octahedron, uneven bonds, angles 74 to 104°]", "P": "4 O (1 at 1.53, 2 at 1.54 and 1 at 1.55 Å)", "O1": "1 P at 1.53 Å and 2 Ag at 2.24 Å", "O2": "1 P at 1.55 Å, 1 V at 2.15 Å (P–O–V 121°) and 2 Ag at 2.43 Å", "O3": "1 V at 1.62 Å and 4 Ag (2 at 2.76 and 2 at 2.84 Å)", "O4": "2 V at 1.69 and 2.30 Å and 2 Ag at 2.39 Å", "O5": "1 P at 1.54 Å, 1 V at 1.94 Å (P–O–V 132°) and 1 Ag at 2.56 Å"}, "shortest_distances_of_other_pairs_Å": {"V–V": 3.07, "Ag–P": 3.36, "Ag–V": 3.39}, "lowest_mixture_of_other_formulas": [{"formula": "Ag3PO4", "space_group": "C2/c", "share_of_atoms": 0.48, "formation_energy_eV_per_atom": -1.234, "structure_is_by_analogy": true}, {"formula": "VO(PO4)", "space_group": "P4/n", "share_of_atoms": 0.28, "formation_energy_eV_per_atom": -2.433, "structure_is_from": "the Materials Project"}, {"formula": "AgV3O8", "space_group": "P2_1/m", "share_of_atoms": 0.24, "formation_energy_eV_per_atom": -2.23, "structure_is_from": "the Materials Project"}], "energy_above_that_mixture_meV_per_atom": -9}, "measured": ["Measured at an unlisted temperature: a = 12.431 Å, b = 6.298 Å, c = 6.300 Å and β = 90.38° (Journal of the Chemical Society. Dalton Transactions, Inorganic Chemistry, page 1525, 1993; COD 4027814). The relaxed volume is 1.1% smaller. In the measured cell, the relaxed fractional coordinates put every atom within 0.04 Å of its measured place.", "The measured isotropic chemical shift of its V atoms is −497.2 ppm, relative to liquid VOCl₃, by magic-angle spinning NMR (Sun et al., Chemistry of Materials, 2021).", "The measured span of the chemical-shift tensor of its V atoms is 653.1 ppm, by magic-angle spinning NMR (Sun et al., Chemistry of Materials, 2021).", "Measured: volume 12.33 Å³/atom (diffraction)."], "structure": {"cell": {"a": 12.331, "b": 6.251, "c": 6.332, "beta": 90.43}, "sites": [["Ag", "8j", 0.1184, 0.2443, 0.1167], ["V", "4i", 0.3838, 0, 0.4111], ["P", "4i", 0.1523, 0, 0.6488], ["O", "4i", 0.0945, 0, 0.8614], ["O", "4i", 0.2769, 0, 0.678], ["O", "4i", 0.2979, 0, 0.2153], ["O", "4i", 0.4934, 0, 0.7062], ["O", "8j", 0.1186, 0.1983, 0.519]], "relaxed_in": "r²SCAN", "before_relaxation": {"source": "a measured one from the Crystallography Open Database", "space_group": "C2/m", "cell": {"a": 12.431, "b": 6.298, "c": 6.3, "beta": 90.38}, "sites": [["Ag", "8j", 0.1193, 0.2405, 0.1196], ["V", "4i", 0.3829, 0, 0.4124], ["P", "4i", 0.1524, 0, 0.6483], ["O", "4i", 0.0964, 0, 0.8645], ["O", "4i", 0.2762, 0, 0.6772], ["O", "4i", 0.2986, 0, 0.2153], ["O", "4i", 0.4958, 0, 0.7069], ["O", "8j", 0.1184, 0.1968, 0.5189]]}}, "notes_on_the_results": {"notes": ["Through its 7 O, Ag shares faces with 2 Ag and 1 V, edges with 3 Ag, and corners with 2 Ag, 3 V and 4 P. Through its 6 O, V shares faces with 2 Ag, an edge with 1 V, and corners with 6 Ag and 3 P. Through its 4 O, P shares corners with 8 Ag and 3 V.", "The Ag₃PO₄ in the mixture lies 12 meV per atom below a measured form, which is in space group P-43n (COD 1007043).", "The relaxed crystal is itself among the listed phases, one from the Materials Project, and the Materials Project or the COD lists a sample in its space group.", "No moments survive from a start with parallel spins.", "The band gap is indirect, from the zone-boundary point k = (1, 0, 0) to a point near k = (0.07, 0.45, −0.29). The least direct gap lies at a point near k = (0, 0.4, 0). Here k is in the reciprocal axes of the conventional cell."]}, "run_times": {"relaxation_and_ground_state": ["r²SCAN single point (20 atoms, 36 k-points, spin-polarised): 18 s on 4 vCPUs (AMD EPYC).", "r²SCAN single point (20 atoms, 144 k-points): 10 s on 16 vCPUs (AMD EPYC).", "r²SCAN relaxation (20 atoms, 36 k-points, 9 steps): 11 s on 16 vCPUs (AMD EPYC).", "r²SCAN single point with band energies (20 atoms, 36 k-points, bands at 98 k-points): 12 s on 16 vCPUs (AMD EPYC).", "r²SCAN single point with band energies, 2 runs (20 atoms, 36 k-points): 12 s (bands at 15 k-points) and 15 s (bands at 30 k-points) on 4 vCPUs (AMD EPYC).", "Together these used 12 vCPU-minutes."]}}